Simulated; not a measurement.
{"formula": "Ti2CrAg", "space_group": "P4/mmm", "property": "plasma frequency and Fermi velocity", "method": {"name": "r²SCAN", "program": "The DFT code and BoltzTraP2 26.3.1", "known_error": "In our tests on 28 metals, its plasma frequencies missed the measured ones by 13% in the median and were mostly too high, most of all in the magnets Fe and FeSn, at 1.7 and 2.6 times the measured."}, "notes": ["BoltzTraP2 interpolated the bands from 702 irreducible k-points. The sums over the Fermi surface are at 300 K, without spin–orbit coupling. The plasma frequency is Drude's, unscreened. All electrons are taken to have one mean free path λ, which isn't calculated. Correlations that make electrons heavier are left out.", "These are the figures of the magnetic order that is given, and can change much with that order.", "The remaining notes are on the crystal's structure and ground state.", "r²SCAN puts the magnetic metals Cr, Fe and Co too low in energy beside many of their compounds, so one that has been made can seem unstable, most of all where that element is among its competing phases.", "r²SCAN can give a metal moments that are too large, or that the real one lacks, and can choose the wrong order."], "values": {"plasma_frequency_eV": 3.77, "rms_fermi_velocity_1e5_m_per_s": 3.71, "resistivity_times_mean_free_path_1e-16_ohm_m2": 14.0, "lowest_plasma_frequency_eV": 2.99, "highest_plasma_frequency_eV": 4.11, "resistivity_times_mean_free_path_along_best_axis_1e-16_ohm_m2": 12.1, "resistivity_times_mean_free_path_along_worst_axis_1e-16_ohm_m2": 20.4, "spin_polarisation_of_current_percent": 2}, "structure": {"cell": {"a": 2.949, "c": 7.401}, "sites": [["Ti", "2g", 0, 0, 0.2239], ["Cr", "1c", 0.5, 0.5, 0], ["Ag", "1d", 0.5, 0.5, 0.5]], "relaxed_in": "r²SCAN", "starting_structure": "a calculated one from the Alexandria database"}, "ground_state": {"method": "r²SCAN", "program": "dft", "energy_above_hull_meV_per_atom": 76, "magnetic_order": "ferrimagnetic"}, "notes_on_the_results": {"notes": ["The plasma frequency is 4.11 eV in the ab plane and 2.99 along c, with a root mean square of 3.77.", "The resistivity times λ is 12.1 × 10⁻¹⁶ Ω m² in the ab plane and 20.4 along c, with a harmonic mean of 14.0.", "The mean plasma frequency is 2.69 eV for the majority spin and 2.64 eV for the minority spin, which add in squares. In these sums the two spins have 0.26 and 0.38 states per eV and atom, with root-mean-square velocities of 4.17 and 3.37 × 10⁵ m/s. With one relaxation time, the current's spin polarisation is 2%, in favour of the majority spin."]}, "run_times": {"this_property": ["r²SCAN single point with band energies, 5 runs (4 atoms, 3,072 k-points, spin-polarised): from 8 s (bands at 126 k-points) to 10 s (bands at 702 k-points) on 16 vCPUs (AMD EPYC), summing to 45 s.", "BoltzTraP2, band interpolation and Boltzmann transport, 3 runs (4 atoms): from 14 s (11 bands, 288 irreducible k-points) to 15 s (9 bands, 702 irreducible k-points) on 4 vCPUs (AMD EPYC), summing to 44 s.", "Together these used 15 vCPU-minutes."]}}